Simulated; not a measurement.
{"formula": "PdAuZn6", "space_group": "C2/m", "property": "Bader charges", "method": {"name": "r²SCAN, with Bader's analysis of the density", "program": "our DFT code", "known_error": "In our tests on over 100 crystals, our DFT code's and VASP's mean charges of an element differed by 0.01 e in the median, and by about 0.3 e at most, in perchlorates, where our DFT code's match a calculation with all the electrons."}, "notes": ["Sites are numbered by element in the order of the structure's list, and are given only where an element's atoms differ by 0.05 e or more.", "A Bader charge is not an oxidation state: in a salt it's usually smaller, and in an alloy it also counts how the atoms share the space.", "Our own script averages the atoms' charges, and gives any maximum of the density on a bond between two like atoms of a non-metal or metalloid to those atoms.", "Electrons between the atoms, as in an electride, count as an atom's unless the density has a maximum there.", "The values leave out spin–orbit coupling."], "values": {"mean_charges_e": {"Pd": -0.56, "Au": -0.79, "Zn": 0.23}, "charges_of_unlike_sites_e": {"Zn1": 0.27, "Zn2": 0.14, "Zn3": 0.27}, "mean_basin_volumes_Å3": {"Pd": 17.8, "Au": 20.5, "Zn": 13.1}}, "structure": {"cell": {"a": 11.939, "b": 4.468, "c": 4.785, "beta": 113.38}, "sites": [["Pd", "2a", 0, 0, 0], ["Au", "2d", 0, 0.5, 0.5], ["Zn", "4i", 0.1283, 0, 0.5836], ["Zn", "4i", 0.2453, 0, 0.1755], ["Zn", "4i", 0.3739, 0, 0.8402]], "relaxed_in": "r²SCAN", "starting_structure": "a calculated one from the Alexandria database"}, "ground_state": {"method": "r²SCAN", "program": "our DFT code", "energy_above_hull_meV_per_atom": 61, "magnetic_order": "none"}, "run_times": {"this_property": ["Our DFT code, r²SCAN single point with Bader charges (8 atoms, 864 k-points): 18 s on 16 vCPUs (Intel Xeon)."]}}